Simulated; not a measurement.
{"defect": "interstitial H", "place": "0.1 Å into the amorphous La₂O₃ from interface 1, amorphous La₂O₃ under amorphous HfO₂", "stack": "amorphous La₂O₃ on amorphous HfO₂", "series": ["interstitial H in a stack of amorphous La₂O₃ on amorphous HfO₂, by its depth at interface 1, amorphous La₂O₃ under amorphous HfO₂"], "model": "The clean cell has 210 atoms and is 11.0 × 11.0 Å in the plane. It repeats 13 Å of amorphous La₂O₃ and 12 Å of amorphous HfO₂, with no vacuum. The periodic stack has 13 Å of amorphous La₂O₃ and 12 Å of amorphous HfO₂, with two abrupt interfaces and no hydrogen. Both glasses were melted and quenched together, with walls to keep their cations from mixing, on the learned potential NEP89, and then annealed on the learned potential PET-MAD, while a restraint kept the layers from polarising along the normal. This one was chosen from 8 that r²SCAN relaxed, by their energies, gaps, built-in fields and odd coordinations. r²SCAN aged it by keeping whichever of 280 local disturbances lowered it, and relaxed its atoms and its period at a fixed area. It is one model of many possible local structures.", "method": "Plane-wave PAW DFT in our DFT code, with waves that fade out about a cutoff of 510 eV and end at 561, the one k-point (¼, ¼, ¼) and 0.01 eV of Gaussian smearing. The meta-GGA r²SCAN and the screened hybrid HSE06 each relaxed all the atoms, at a fixed lattice. The learned potential PET-MAD, which knows no charge, relaxed 70 starts near this site and proposed 24 forms. Rough neutral single points, and then the relaxed states' orbitals, suggested which charges could be stable with the Fermi level between about -0.2 and 5.0 eV on HSE06's scale below. No charge past ±4 was tried, nor past ±2 in a cell that differs from the clean one only by an O atom or an added H. r²SCAN relaxed the likeliest forms, and some that were built by rule, with the charge +1, 0 or −1. In each charge that it held, it also relaxed any new form among the lowest two that another learned potential found from those forms and 32 or more distortions. That search had two rounds, whose starts and forms are counted together, repeats included. The second had more and other distortions, and handed up to twice as many forms to r²SCAN. HSE06 relaxed the lowest of them and further starts, with the charge +1, 0 or −1. Each charge's lowest state was then solved again, in every functional, with a free spin and a search for lower electronic states. A charge counts only if it stays at the defect. Its periodic images are removed by this study's own solution of Komsa and Pasquarello's model, with a Gaussian charge and a fitted dipole between layers of calculated permittivity, lined up at the far atoms. As a check, HSE06 relaxed each state again in a cell of twice the area, without that search. A layer's band edges are calculated apart, in the same functional on a k-mesh, and lined up by the potential at its inner atoms. They are the bulk material's, and lack a thin layer's confinement, though a monolayer's are those of the lone sheet. A crystal's have r²SCAN's shift from spin–orbit coupling, which nothing else has, and a glass's lie in the tails of its bands. No energy has vibrations or temperature.", "known_errors": "Against 10 measured levels of dangling bonds at Si and SiC under SiO₂, HSE06 was 0.58 eV off on average (28% of the gap). That failed our check, as it did no better between like cases than predicting no change. On Si its +1/0 levels were on average 0.31 eV too low (28%), and its 0/−1 levels 0.13 eV too high (12%). On SiC those of a C adatom over a second-layer C, which may not be the measured centre, were 2.01 eV too high (62%). Against 46 measured levels of main-group defects in bulk crystals, placed in the middle of such stacks' channels, HSE06 gave a value for 43, and was 0.13 eV off on average (7% of the gap). That missed our marks, but beat predicting no change between like cases. Against 24 measured levels of transition metals placed likewise, HSE06 was 0.18 eV off on average (13% of the gap). That passed our check. Against 9 measured levels in insulators, which are less surely assigned, HSE06 gave a value for 7, and was 0.54 eV off on average (8% of the insulator's calculated gap), mostly too low. That missed our marks, but beat predicting no change between like cases. Against 36 measured valence offsets at insulators, HSE06 was 0.73 eV off on average (36% of their size), mostly too low. That missed our marks, but beat predicting no change between like cases. HSE06's isotropic hyperfine couplings were a median of 22% from 9 measured ones. That missed our marks, but beat predicting no change between like cases. A 4×4 k-mesh moved r²SCAN's formation energies of seven defects by up to 0.03 eV (about 1%) in a stack on Si that is 12 Å wide, and a Si vacancy's by 0.18 eV (about 5%) in one of 11 Å. The search for forms had one round unless the method says two, and it can miss a lower one, above all in a glass. After one round, a harder search put some charge over 0.1 eV lower in r²SCAN in 18 of 70 random defects, by 0.55 eV on average (19% of those formation energies) and up to 1.3. After two, a third round did so in 8 of 50 others, by 0.47 eV on average (23% of those formation energies) and up to 1.0. A state with fewer than two unpaired electrons had our DFT code's light search for lower electronic states, and its standard one lowered none of 180 such states. In 139 defects, VASP's r²SCAN levels on the same structures differed by 0.02 eV on average (0.8% of the first layer's HSE06 gap).", "notes": ["In HSE06's charge 0 the H is no atom or hydride, but still a proton on an anion, and each electron beyond charge +1 lies on the stack's own atoms beside it."], "conventions": "Edges, levels and orbitals count from each functional's own valence edge of amorphous La₂O₃, where that layer comes nearest to the defect. A formation energy has the Fermi level there, and exchanges atoms with H₂ molecules. Atoms keep their numbers in the clean stack. The near atoms' places count from the defect's centre, with z across the layers. Each is at its periodic image nearest that, so a bond may cross the cell's edge. An IAO charge is an atom's charge in our DFT code's intrinsic atomic orbitals. A distortion includes any shift of whole layers against each other, which so small a cell can exaggerate.", "band_edges_eV": {"HSE06": {"amorphous La₂O₃": {"valence": 0.0, "conduction": 4.72}, "amorphous HfO₂": {"valence": -0.68, "conduction": 4.87}}, "HISS": {"amorphous La₂O₃": {"valence": 0.0, "conduction": 5.35}, "amorphous HfO₂": {"valence": -0.84, "conduction": 5.51}}, "TASK": {"amorphous La₂O₃": {"valence": 0.0, "conduction": 4.85}, "amorphous HfO₂": {"valence": -0.67, "conduction": 4.64}}, "r²SCAN": {"amorphous La₂O₃": {"valence": 0.0, "conduction": 3.73}, "amorphous HfO₂": {"valence": -0.57, "conduction": 3.88}}}, "lowest held charges as the Fermi level rises through the gap of amorphous La₂O₃": {"HSE06": ["+1", "−1"], "HISS": ["+1", "−1"], "TASK": ["+1", "−1"], "r²SCAN": ["+1", "−1"]}, "charge_transition_levels": [{"charges": "+1/0", "eV": {"HSE06": 4.2, "HISS": 4.78, "TASK": 3.76, "r²SCAN": 3.49}, "against amorphous La₂O₃": {"in the gap": ["HSE06", "HISS", "TASK", "r²SCAN"]}, "in_HSE06": {"both_charges_can_be_the_lowest": false, "mass_weighted_distortion_angstrom_root_u": 4.8, "from the edges of amorphous La₂O₃, eV": {"over_valence": 4.2, "under_conduction": 0.52}, "from the edges of amorphous HfO₂, eV": {"over_valence": 4.88, "under_conduction": 0.67}, "at the fixed atoms of charge 0": {"vertical_level_eV": 3.01, "relaxation_energy_eV": 1.19}, "eV in a cell of twice the area": 4.18}}, {"charges": "+1/−1", "eV": {"HSE06": 3.11, "HISS": 3.59, "TASK": 2.67, "r²SCAN": 2.43}, "against amorphous La₂O₃": {"in the gap": ["HSE06", "HISS", "TASK", "r²SCAN"]}, "in_HSE06": {"both_charges_can_be_the_lowest": true, "mass_weighted_distortion_angstrom_root_u": 9.7, "note": "The two charges differ in their bonds, so the distortion and any relaxation energy include that rebonding, which may have a barrier.", "from the edges of amorphous La₂O₃, eV": {"over_valence": 3.11, "under_conduction": 1.62}, "from the edges of amorphous HfO₂, eV": {"over_valence": 3.79, "under_conduction": 1.76}, "eV in a cell of twice the area": 3.12}}, {"charges": "0/−1", "eV": {"HSE06": 2.02, "HISS": 2.4, "TASK": 1.58, "r²SCAN": 1.37}, "against amorphous La₂O₃": {"in the gap": ["HSE06", "HISS", "TASK", "r²SCAN"]}, "in_HSE06": {"both_charges_can_be_the_lowest": false, "mass_weighted_distortion_angstrom_root_u": 10.8, "note": "The two charges differ in their bonds, so the distortion and any relaxation energy include that rebonding, which may have a barrier.", "from the edges of amorphous La₂O₃, eV": {"over_valence": 2.02, "under_conduction": 2.71}, "from the edges of amorphous HfO₂, eV": {"over_valence": 2.7, "under_conduction": 2.86}, "at the fixed atoms of charge −1": {"vertical_level_eV": -0.06, "relaxation_energy_eV": 2.07}, "eV in a cell of twice the area": 2.07}}], "U = E(q+1) + E(q−1) − 2E(q), in eV, by q": {"0": {"TASK": -2.17}}, "charge_states": [{"charge": "+1", "formation_energy_eV": {"HISS": -3.49, "r²SCAN": -2.28}, "in_HSE06": {"net_spin_moment_mu_B": 0, "atoms": [{"atom": "H211", "bonds_angstrom": {"O200": 0.965}, "iao_charge": 0.37}, {"atom": "La28", "bonds_angstrom": {"O49": 2.412, "O71": 2.423, "O69": 2.482, "O166": 2.484, "O87": 2.563, "O43": 2.627}, "iao_charge": 1.2}, {"atom": "O64", "bonds_angstrom": {"La21": 2.223, "La35": 2.396, "La17": 2.413, "La26": 3.037}, "bond_angles_degrees": [86.5, 89.6, 92.4, 93.6, 127.2, 140.4], "iao_charge": -0.68, "iao_charge_in_the_clean_stack": -0.69}], "new_bonds_angstrom": {"La26–O64": 3.04, "O200–H211": 0.96}, "broken_bonds_angstrom": {"La28–O64": 3.43}, "largest_move_of_a_host_atom_angstrom": {"within 5 Å": 0.25, "beyond": 0.36}, "included_correction_for_periodic_images_eV": 0.04, "near_atoms_angstrom": {"H211": [-0.04, 0.01, -0.02], "O200": [0.79, 0.42, -0.29], "O85": [-0.36, -1.83, 0.96], "La22": [2.14, -1.49, 0.4], "Hf92": [1.45, 1.91, 1.15], "O137": [-2.2, 0.34, 1.74], "Hf127": [-2.42, -1.42, 0.68], "O135": [-0.58, 2.68, 0.97], "O134": [1.03, -0.07, 2.73], "O67": [-2.66, -0.5, -1.08], "La15": [1.44, -0.19, -3.11], "O62": [1.76, 2.93, -0.46], "O80": [1.24, -3.15, -0.95], "O42": [3.22, 0.74, 1.41], "Hf95": [-0.05, -1.95, 3.05], "O56": [-0.73, -0.96, -3.57], "Hf128": [-2.75, 2.28, 1.33], "La26": [-0.4, 3.68, -1.35], "La17": [3.09, 2.83, -2.46], "La21": [1.08, -4.35, -3.11], "O71": [3.01, -3.24, -3.75], "O64": [2.22, 5.04, -2.07], "La35": [3.0, 5.06, 0.2], "O49": [-4.87, -2.0, -2.66], "O166": [-3.71, -5.07, -2.31], "O87": [5.33, -4.49, -0.27], "La28": [5.04, -4.14, -2.8], "O43": [4.83, 4.29, -3.31], "O69": [-4.9, -4.59, -5.0]}}, "change of HSE06's formation energy in a cell of twice the area, eV": -0.03, "higher_forms_without_the_electronic_search": {"r²SCAN": [{"eV_higher": 0.48, "net_spin_moment_mu_B": 0, "new_bonds_angstrom": {"La4–O76": 3.15, "La26–O64": 2.72, "La30–O74": 3.13, "O58–H211": 0.98, "Hf114–O210": 2.31}, "broken_bonds_angstrom": {"La28–O64": 3.61, "La30–O158": 3.83, "O58–Hf114": 3.22}}, {"eV_higher": 0.52, "net_spin_moment_mu_B": 0, "new_bonds_angstrom": {"La4–H211": 2.51, "La26–O64": 2.61, "La26–H211": 2.55, "La30–H211": 2.61, "O40–H211": 0.98}, "broken_bonds_angstrom": {"La28–O64": 3.75}}, {"eV_higher": 0.62, "net_spin_moment_mu_B": 0, "new_bonds_angstrom": {"La4–O81": 2.98, "La11–O69": 2.57, "La14–O59": 2.57, "La15–O71": 2.73, "La20–O68": 2.66, "La23–O204": 2.7, "La26–O64": 2.55, "La30–O74": 2.36, "La30–O86": 2.53, "La35–O80": 2.79, "O65–H211": 0.98, "Hf107–O140": 2.77, "Hf108–O194": 2.4, "Hf128–O206": 2.66}, "broken_bonds_angstrom": {"La4–O69": 4.12, "La13–O38": 3.18, "La20–O86": 3.17, "La23–O74": 3.54, "La28–O64": 3.77, "La30–O58": 3.81, "La30–O65": 3.38, "La30–O158": 4.78, "La32–O151": 3.27, "Hf92–O194": 3.67}}, {"eV_higher": 0.75, "net_spin_moment_mu_B": 0, "new_bonds_angstrom": {"La16–H211": 2.67, "La29–H211": 2.78, "O67–H211": 0.97}}]}}, {"charge": "0", "in_HSE06": {"net_spin_moment_mu_B": 1, "atoms": [{"atom": "H211", "bonds_angstrom": {"O200": 0.966}, "iao_charge": 0.37}, {"atom": "Hf97", "bonds_angstrom": {"O160": 2.053, "O134": 2.177, "O88": 2.188, "O162": 2.214, "O42": 2.236, "O157": 2.29, "O167": 2.395}, "iao_charge": 1.38, "iao_charge_in_the_clean_stack": 1.55}, {"atom": "La28", "bonds_angstrom": {"O49": 2.4, "O71": 2.421, "O166": 2.475, "O69": 2.512, "O87": 2.544, "O43": 2.639}, "iao_charge": 1.19}, {"atom": "O64", "bonds_angstrom": {"La21": 2.219, "La17": 2.416, "La35": 2.421, "La26": 2.925}, "bond_angles_degrees": [87.4, 91.1, 92.3, 93.4, 126.5, 142.2], "iao_charge": -0.69, "iao_charge_in_the_clean_stack": -0.69}], "new_bonds_angstrom": {"La26–O64": 2.93, "O200–H211": 0.97}, "broken_bonds_angstrom": {"La28–O64": 3.51}, "largest_move_of_a_host_atom_angstrom": {"within 5 Å": 0.3, "beyond": 0.42}, "hirshfeld_spins": {"Hf97": 0.31, "Hf92": 0.22, "Hf106": 0.15}, "hyperfine_couplings_MHz": [{"atom": "Hf97", "isotope": "Hf-177", "isotropic": -29.1, "principal_values": [-41.1, -34.2, -11.8]}, {"atom": "Hf92", "isotope": "Hf-177", "isotropic": -21.4, "principal_values": [-30.2, -27.5, -6.7]}, {"atom": "Hf106", "isotope": "Hf-177", "isotropic": -21.3, "principal_values": [-26.0, -23.8, -14.0]}, {"atom": "O162", "isotope": "O-17", "isotropic": -2.8, "principal_values": [-8.8, -0.4, 0.6]}], "localised_orbitals": [{"eV": 3.28, "spin": "up", "filling": 1.0, "share_on_the_near_atoms": 0.32, "largest_shares": {"Hf97": 0.25, "Hf92": 0.17, "Hf106": 0.11, "O42": 0.07}}], "included_correction_for_periodic_images_eV": 0.0, "near_atoms_angstrom": {"H211": [0.0, 0.0, 0.0], "O200": [0.81, 0.43, -0.3], "O85": [-0.37, -1.8, 0.95], "La22": [2.17, -1.47, 0.38], "Hf92": [1.5, 1.87], "O137": [-2.19, 0.35, 1.74], "O134": [1.01, -0.01, 2.66], "Hf127": [-2.42, -1.4, 0.68], "O135": [-0.57, 2.7, 0.97], "O67": [-2.67, -0.5, -1.09], "La15": [1.44, -0.19, -3.09], "O62": [1.79, 2.93, -0.43], "O80": [1.22, -3.11, -0.99], "Hf95": [-0.02, -1.94, 3.04], "O42": [3.37, 0.74, 1.24], "O56": [-0.74, -0.95, -3.57], "Hf128": [-2.71, 2.3, 1.33], "La26": [-0.35, 3.69, -1.32], "Hf97": [3.09, -0.02, 3.33], "O88": [3.66, -1.87, 2.29], "La17": [3.08, 2.82, -2.42], "O167": [1.93, -1.89, 4.27], "La21": [1.07, -4.35, -3.12], "O162": [2.19, 1.34, 4.82], "O71": [3.01, -3.25, -3.75], "O64": [2.15, 5.02, -2.07], "La35": [2.98, 5.07, 0.2], "O49": [-4.87, -1.99, -2.66], "O157": [4.39, 1.86, 3.48], "O160": [4.2, -0.16, 5.04], "O166": [-3.71, -5.07, -2.31], "O87": [5.34, -4.49, -0.27], "La28": [5.04, -4.12, -2.77], "O43": [4.81, 4.3, -3.3], "O69": [-4.89, -4.58, -5.0]}}, "change of HSE06's formation energy in a cell of twice the area, eV": -0.05, "higher_forms_without_the_electronic_search": {"HSE06": [{"eV_higher": 0.04, "net_spin_moment_mu_B": 1, "new_bonds_angstrom": {"O200–H211": 0.98}}], "r²SCAN": [{"eV_higher": 0.06, "net_spin_moment_mu_B": 1, "new_bonds_angstrom": {"O200–H211": 0.99}}, {"eV_higher": 0.35, "net_spin_moment_mu_B": 1, "new_bonds_angstrom": {"La29–H211": 2.61, "O67–H211": 1.02}}]}}, {"charge": "−1", "formation_energy_eV": {"HSE06": 3.25, "HISS": 3.69, "r²SCAN": 2.58}, "in_HSE06": {"net_spin_moment_mu_B": 0, "atoms": [{"atom": "H211", "bonds_angstrom": {"Hf128": 2.073, "La26": 2.464, "La29": 2.55}, "bond_angles_degrees": [95.7, 100.9, 153.5], "iao_charge": -0.28}], "new_bonds_angstrom": {"La26–H211": 2.46, "La29–H211": 2.55, "Hf128–H211": 2.07}, "largest_move_of_a_host_atom_angstrom": {"within 5 Å": 0.3, "beyond": 0.19}, "localised_orbitals": [{"eV": 0.19, "spin": "both", "filling": 1.0, "share_on_the_near_atoms": 0.72, "largest_shares": {"H211": 0.38, "O65": 0.09, "O67": 0.08, "O38": 0.06}}], "included_correction_for_periodic_images_eV": 0.03, "near_atoms_angstrom": {"O200": [1.09, 0.46, -0.35], "O85": [-0.39, -1.92, 1.0], "La22": [2.02, -1.42, 0.46], "Hf92": [1.47, 1.91, 0.93], "H211": [-1.95, 1.68, -0.8], "O137": [-2.21, 0.32, 1.72], "Hf127": [-2.39, -1.42, 0.62], "O135": [-0.5, 2.73, 0.91], "O134": [1.05, -0.21, 2.81], "O67": [-2.83, -0.67, -1.17], "La15": [1.44, -0.1, -2.99], "O80": [1.25, -3.17, -0.92], "O62": [1.76, 3.12, -0.57], "Hf128": [-2.64, 1.07], "O42": [3.26, 0.76, 1.47], "Hf95": [-0.11, -2.01, 3.06], "O56": [-0.7, -0.94, -3.57], "La26": [-0.54, 3.61, -1.38], "La29": [-2.26, 0.86, -3.2]}}, "change of HSE06's formation energy in a cell of twice the area, eV": 0.01, "higher_forms_without_the_electronic_search": {"r²SCAN": [{"eV_higher": 0.33, "net_spin_moment_mu_B": 0, "new_bonds_angstrom": {"La15–H211": 2.49, "La24–O70": 2.58, "La26–H211": 2.33, "La29–H211": 2.28}, "broken_bonds_angstrom": {"La8–O70": 3.25}}, {"eV_higher": 0.52, "net_spin_moment_mu_B": 0, "new_bonds_angstrom": {"La15–H211": 2.58, "La26–H211": 2.31, "La29–H211": 2.28, "La35–O80": 2.86, "Hf108–O194": 2.4, "Hf128–O206": 2.47}, "broken_bonds_angstrom": {"La28–O64": 3.43, "Hf92–O194": 3.6, "Hf108–O208": 2.9}}, {"eV_higher": 0.63, "net_spin_moment_mu_B": 0, "new_bonds_angstrom": {"La16–H211": 2.4, "La17–H211": 2.57, "La35–O80": 3.06, "Hf114–H211": 1.99}}, {"eV_higher": 0.9, "net_spin_moment_mu_B": 0, "new_bonds_angstrom": {"La3–H211": 2.53, "La16–H211": 2.56, "La26–O67": 2.43, "La29–H211": 2.78, "O67–Hf128": 2.02, "Hf127–H211": 2.07}, "broken_bonds_angstrom": {"La3–O67": 4.59, "La16–O67": 4.01, "O67–Hf127": 3.63, "Hf128–O140": 3.27, "Hf128–O210": 2.89}}, {"eV_higher": 2.17, "net_spin_moment_mu_B": 0, "new_bonds_angstrom": {"La26–O64": 2.88, "O200–H211": 0.97}, "broken_bonds_angstrom": {"La28–O64": 3.51}}, {"eV_higher": 2.41, "net_spin_moment_mu_B": 0, "new_bonds_angstrom": {"O200–H211": 1.03}}]}}], "agreement_of_the_functionals": {"formation_energies_of_one_sign": "3 of 3"}, "run_times": ["r²SCAN relaxation in our DFT code, 33 runs (210 to 211 atoms): 86 to 2,133 s each on 16 vCPUs (AMD EPYC, AMD EPYC 9755, Intel Xeon, Intel Xeon 6975P-C).", "search of the defect's forms with the learned potential PET-MAD, 2 runs (211 atoms): 468 to 545 s each on 16 vCPUs (AMD EPYC).", "r²SCAN single point with a search for lower states in our DFT code, 6 runs (210 to 211 atoms): 335 to 663 s each on 16 vCPUs (AMD EPYC, Intel Xeon).", "r²SCAN rough single points on the proposed forms in our DFT code, 4 runs (211 atoms): 165 to 219 s each on 16 vCPUs (AMD EPYC, Intel Xeon).", "relaxations with a learned potential, and not DFT, 6 runs (211 atoms): 8 to 17 s each on one shared H100.", "HSE06 relaxation in our DFT code, 2 runs (210 to 420 atoms): 26 to 34 s each on one H200.", "HSE06 single point with a search for lower states in our DFT code (210 atoms): 53 s on one H200.", "HSE06 relaxation in our DFT code, 7 runs (211 to 421 atoms): 22 to 147 s each on one H100.", "HSE06 single point with a search for lower states in our DFT code, 5 runs (211 atoms): 57 to 132 s each on one H100.", "HISS single point with a search for lower states in our DFT code, 3 runs (211 atoms): 72 to 73 s each on one H100.", "HISS single point with a search for lower states in our DFT code (210 atoms): 81 s on one H200.", "TASK single point with a search for lower states in our DFT code, 3 runs (211 atoms): 18 s each on one H100.", "TASK single point with a search for lower states in our DFT code (210 atoms): 364 s on 16 vCPUs (AMD EPYC).", "r²SCAN relaxation in our DFT code (210 atoms): 16 s on one H100."]}